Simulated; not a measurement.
{"series": "On β-PbF₂(111), one Pb atom takes 2 of an anionic ligand in exchange for the surface's halide", "what_changes": "the ligand", "about": "These values are gathered from the members' own records, and the series may have further members that aren't given here. A pair of members is compared in the methods that have both. The methods disagree on it if two put it in opposite orders, each by more than any stated margin, and it's otherwise too close to tell if one is within that margin. Signs are counted likewise. A percentage is null where the mean size is within the margin. Agreement between methods doesn't show that they're right.", "quantities": [{"quantity": "the energy to take up the last ligand from its acid, in eV", "methods_and_checks": ["A model of a step in thermal atomic layer etching. Materials and reagents are varied systematically, so this pair needn't be a known or workable etch. Each value is the energy of its equation's right side less the left, so a large positive one is a very unfavourable step. What isn't in square brackets is a gas. Each gas is the one written molecule, though some would condense or form dimers, as those of Al and Ga do strongly. Plane-wave PAW DFT, with no zero-point terms. Learned potentials proposed the structures, r²SCAN+rVV10 converged them, and any other method is a single point on those. RPBE has no dispersion term, so can put a state that dispersion binds, as it does a large adsorbed molecule, far too high. This sort missed our check against the temperatures at which chlorosilanes and TiCl₄ begin to etch fluoride powders, which tests only an order. Over 17 cases, the energy of an atom's whole removal from one flat face in r²SCAN+rVV10 put 28 of 38 like pairs (74%) in the measured order, where the mark was 75% and chance gives 50%. Those cases rest on seven slabs, and no other ligand or sort of surface was tested. With two or more ligands on the atom, one search alone can miss a far lower form. "], "members": [{"member": "Br", "note": "No reliable value was found."}, {"member": "CH₃", "note": "[Pb with 1 CH₃] + CH₄ → [Pb with 2 CH₃] + HF. With 1 CH₃, 4 of the surface's own F have gone to new sites, and that state's energy includes this, on which the methods can differ much. With 2 CH₃, 1 of the surface's own F has gone to a new site, and that state's energy includes this, on which the methods can differ much. With a first anionic ligand this site rebuilds locally, which in three cases gained only 0.1 to 0.2 eV in r²SCAN+rVV10. The other methods probably differ mostly over that, and not over the exchange. The vacancy rebuilds likewise. The whole face can rebuild to a lower form. Its own record lists a doubt.", "r²SCAN+rVV10": 2.59, "HSE06-D3(BJ)": 2.06, "ωB97M-V": 2.51}, {"member": "Cl", "note": "[Pb with 1 Cl] + HCl → [Pb with 2 Cl] + HF. With 1 Cl, 1 of the surface's own F has gone to a new site, and that state's energy includes this, on which the methods can differ much. With 2 Cl, 1 of the surface's own F has gone to a new site, and that state's energy includes this, on which the methods can differ much. With a first anionic ligand this site rebuilds locally, which in three cases gained only 0.1 to 0.2 eV in r²SCAN+rVV10. The other methods probably differ mostly over that, and not over the exchange. The vacancy rebuilds likewise. The whole face can rebuild to a lower form. Its own record lists a doubt.", "r²SCAN+rVV10": -0.29, "HSE06-D3(BJ)": -0.49, "rev-vdW-DF2": -0.3, "RPBE": -0.26, "ωB97M-V": -0.31}, {"member": "C₂H₅", "note": "[Pb with 1 C₂H₅] + C₂H₆ → [Pb with 2 C₂H₅] + HF. With 1 C₂H₅, 4 of the surface's own F have gone to new sites, and that state's energy includes this, on which the methods can differ much. With 2 C₂H₅, 1 of the surface's own F has gone to a new site, and that state's energy includes this, on which the methods can differ much. By a learned potential, the surface with 2 C₂H₅ on its Pb atom and 2 F fewer is metastable by about 1.8 eV. With a first anionic ligand this site rebuilds locally, which in three cases gained only 0.1 to 0.2 eV in r²SCAN+rVV10. The other methods probably differ mostly over that, and not over the exchange. The vacancy rebuilds likewise. The whole face can rebuild to a lower form. Its own record lists a doubt.", "r²SCAN+rVV10": 2.51, "HSE06-D3(BJ)": 1.96, "rev-vdW-DF2": 2.04, "RPBE": 1.8, "ωB97M-V": 2.43}, {"member": "H", "note": "[Pb with 1 H] + H₂ → [Pb with 2 H] + HF. With 1 H, 1 H lies under the surface, and no way there was calculated. So that state's energy isn't that of binding on top. With 1 H, 1 of the surface's own F has gone to a new site, and that state's energy includes this, on which the methods can differ much. With 2 H, 1 H lies under the surface, and no way there was calculated. So that state's energy isn't that of binding on top. With 2 H, 2 of the surface's own F have gone to new sites, and that state's energy includes this, on which the methods can differ much. By a learned potential, the surface with 2 H on its Pb atom and 2 F fewer is metastable by about 1.4 eV. With a first anionic ligand this site rebuilds locally, which in three cases gained only 0.1 to 0.2 eV in r²SCAN+rVV10. The other methods probably differ mostly over that, and not over the exchange. The vacancy rebuilds likewise. The whole face can rebuild to a lower form. Its own record lists a doubt.", "r²SCAN+rVV10": 1.71, "HSE06-D3(BJ)": 1.41, "rev-vdW-DF2": 1.63, "RPBE": 1.41, "ωB97M-V": 1.65}, {"member": "HCOO", "note": "No reliable value was found."}, {"member": "I", "note": "[Pb with 1 I] + HI → [Pb with 2 I] + HF. With 1 I, 1 of the surface's own F has gone to a new site, and that state's energy includes this, on which the methods can differ much. With 2 I, 1 of the surface's own F has gone to a new site, and that state's energy includes this, on which the methods can differ much. With a first anionic ligand this site rebuilds locally, which in three cases gained only 0.1 to 0.2 eV in r²SCAN+rVV10. The other methods probably differ mostly over that, and not over the exchange. The vacancy rebuilds likewise. The whole face can rebuild to a lower form. Its own record lists a doubt.", "r²SCAN+rVV10": -0.54, "HSE06-D3(BJ)": -0.84, "rev-vdW-DF2": -0.45, "RPBE": -0.34, "ωB97M-V": -0.54}, {"member": "Me₂amd", "note": "[Pb with 1 Me₂amd] + H(Me₂amd) → [Pb with 2 Me₂amd] + HF. With 1 Me₂amd, 1 of the surface's own F has gone to a new site, and that state's energy includes this, on which the methods can differ much. With 2 Me₂amd, 1 of the surface's own F has gone to a new site, and that state's energy includes this, on which the methods can differ much. Me₂amd is N,N'-dimethylacetamidinate. With a first anionic ligand this site rebuilds locally, which in three cases gained only 0.1 to 0.2 eV in r²SCAN+rVV10. The other methods probably differ mostly over that, and not over the exchange. The vacancy rebuilds likewise. The whole face can rebuild to a lower form. Its own record lists a doubt.", "r²SCAN+rVV10": 0.77, "HSE06-D3(BJ)": 0.57, "rev-vdW-DF2": 0.7, "RPBE": 1.52, "ωB97M-V": 0.72}, {"member": "NMe₂", "note": "[Pb with 1 NMe₂] + HNMe₂ → [Pb with 2 NMe₂] + HF. With 2 NMe₂, 2 of the surface's own F have gone to new sites, and that state's energy includes this, on which the methods can differ much. NMe₂ is dimethylamide. With a first anionic ligand this site rebuilds locally, which in three cases gained only 0.1 to 0.2 eV in r²SCAN+rVV10. The other methods probably differ mostly over that, and not over the exchange. The vacancy rebuilds likewise. The whole face can rebuild to a lower form. Its own record lists a doubt.", "r²SCAN+rVV10": 1.24, "HSE06-D3(BJ)": 1.21, "rev-vdW-DF2": 1.43, "RPBE": 2.07, "ωB97M-V": 1.29}, {"member": "OCH₃", "note": "[Pb with 1 OCH₃] + CH₃OH → [Pb with 2 OCH₃] + HF. With 1 OCH₃, 1 of the surface's own F has gone to a new site, and that state's energy includes this, on which the methods can differ much. With 2 OCH₃, 1 of the surface's own F has gone to a new site, and that state's energy includes this, on which the methods can differ much. With a first anionic ligand this site rebuilds locally, which in three cases gained only 0.1 to 0.2 eV in r²SCAN+rVV10. The other methods probably differ mostly over that, and not over the exchange. The vacancy rebuilds likewise. The whole face can rebuild to a lower form. Its own record lists a doubt.", "r²SCAN+rVV10": 0.66, "HSE06-D3(BJ)": 0.57, "rev-vdW-DF2": 0.6, "RPBE": 0.81, "ωB97M-V": 0.66}, {"member": "acac", "note": "[Pb with 1 acac] + Hacac → [Pb with 2 acac] + HF. With 1 acac, 1 of the surface's own F has gone to a new site, and that state's energy includes this, on which the methods can differ much. With 2 acac, 1 of the surface's own F has gone to a new site, and that state's energy includes this, on which the methods can differ much. acac is acetylacetonate. With a first anionic ligand this site rebuilds locally, which in three cases gained only 0.1 to 0.2 eV in r²SCAN+rVV10. The other methods probably differ mostly over that, and not over the exchange. The vacancy rebuilds likewise. The whole face can rebuild to a lower form. Its own record lists a doubt.", "r²SCAN+rVV10": -0.02, "HSE06-D3(BJ)": -0.14, "rev-vdW-DF2": 0.03, "ωB97M-V": -0.14}, {"member": "hfac", "note": "One of its states wasn't found as a sound minimum, though it may have one."}]}, {"quantity": "the energy for the atom to leave with its ligands, in eV", "methods_and_checks": ["A model of a step in thermal atomic layer etching. Materials and reagents are varied systematically, so this pair needn't be a known or workable etch. Each value is the energy of its equation's right side less the left, so a large positive one is a very unfavourable step. What isn't in square brackets is a gas. Each gas is the one written molecule, though some would condense or form dimers, as those of Al and Ga do strongly. Plane-wave PAW DFT, with no zero-point terms. Learned potentials proposed the structures, r²SCAN+rVV10 converged them, and any other method is a single point on those. RPBE has no dispersion term, so can put a state that dispersion binds, as it does a large adsorbed molecule, far too high. This sort missed our check against the temperatures at which chlorosilanes and TiCl₄ begin to etch fluoride powders, which tests only an order. Over 17 cases, the energy of an atom's whole removal from one flat face in r²SCAN+rVV10 put 28 of 38 like pairs (74%) in the measured order, where the mark was 75% and chance gives 50%. Those cases rest on seven slabs, and no other ligand or sort of surface was tested. With two or more ligands on the atom, one search alone can miss a far lower form. "], "members": [{"member": "Br", "note": "[Pb with 2 Br] → [vacancy] + PbBr₂. With 2 Br, 4 of the surface's own F have gone to new sites, and that state's energy includes this, on which the methods can differ much. With a first anionic ligand this site rebuilds locally, which in three cases gained only 0.1 to 0.2 eV in r²SCAN+rVV10. The other methods probably differ mostly over that, and not over the exchange. The vacancy rebuilds likewise. The whole face can rebuild to a lower form. Its own record lists a doubt.", "r²SCAN+rVV10": 2.95, "HSE06-D3(BJ)": 2.95, "rev-vdW-DF2": 2.56, "RPBE": 0.98, "ωB97M-V": 2.97}, {"member": "CH₃", "note": "[Pb with 2 CH₃] → [vacancy] + Pb(CH₃)₂. With 2 CH₃, 1 of the surface's own F has gone to a new site, and that state's energy includes this, on which the methods can differ much. With a first anionic ligand this site rebuilds locally, which in three cases gained only 0.1 to 0.2 eV in r²SCAN+rVV10. The other methods probably differ mostly over that, and not over the exchange. The vacancy rebuilds likewise. The whole face can rebuild to a lower form. Its own record lists a doubt.", "r²SCAN+rVV10": 1.07, "ωB97M-V": 1.02}, {"member": "Cl", "note": "[Pb with 2 Cl] → [vacancy] + PbCl₂. With 2 Cl, 1 of the surface's own F has gone to a new site, and that state's energy includes this, on which the methods can differ much. With a first anionic ligand this site rebuilds locally, which in three cases gained only 0.1 to 0.2 eV in r²SCAN+rVV10. The other methods probably differ mostly over that, and not over the exchange. The vacancy rebuilds likewise. The whole face can rebuild to a lower form. Its own record lists a doubt.", "r²SCAN+rVV10": 2.75, "HSE06-D3(BJ)": 2.93, "rev-vdW-DF2": 2.74, "RPBE": 1.67, "ωB97M-V": 2.78}, {"member": "C₂H₅", "note": "[Pb with 2 C₂H₅] → [vacancy] + Pb(C₂H₅)₂. With 2 C₂H₅, 1 of the surface's own F has gone to a new site, and that state's energy includes this, on which the methods can differ much. By a learned potential, the surface with 2 C₂H₅ on its Pb atom and 2 F fewer is metastable by about 1.8 eV. With a first anionic ligand this site rebuilds locally, which in three cases gained only 0.1 to 0.2 eV in r²SCAN+rVV10. The other methods probably differ mostly over that, and not over the exchange. The vacancy rebuilds likewise. The whole face can rebuild to a lower form. Its own record lists a doubt.", "r²SCAN+rVV10": 1.3, "HSE06-D3(BJ)": 1.56, "rev-vdW-DF2": 1.35, "RPBE": 0.18, "ωB97M-V": 1.24}, {"member": "H", "note": "[Pb with 2 H] → [vacancy] + PbH₂. With 2 H, 1 H lies under the surface, and no way there was calculated. So that state's energy isn't that of binding on top. With 2 H, 2 of the surface's own F have gone to new sites, and that state's energy includes this, on which the methods can differ much. By a learned potential, the surface with 2 H on its Pb atom and 2 F fewer is metastable by about 1.4 eV. With a first anionic ligand this site rebuilds locally, which in three cases gained only 0.1 to 0.2 eV in r²SCAN+rVV10. The other methods probably differ mostly over that, and not over the exchange. The vacancy rebuilds likewise. The whole face can rebuild to a lower form. Its own record lists a doubt.", "r²SCAN+rVV10": 1.77, "HSE06-D3(BJ)": 1.97, "rev-vdW-DF2": 1.88, "RPBE": 1.26, "ωB97M-V": 1.62}, {"member": "HCOO", "note": "[Pb with 2 HCOO] → [vacancy] + Pb(HCOO)₂. With 2 HCOO, 4 of the surface's own F have gone to new sites, and that state's energy includes this, on which the methods can differ much. With a first anionic ligand this site rebuilds locally, which in three cases gained only 0.1 to 0.2 eV in r²SCAN+rVV10. The other methods probably differ mostly over that, and not over the exchange. The vacancy rebuilds likewise. The whole face can rebuild to a lower form. Its own record lists a doubt.", "r²SCAN+rVV10": 2.62, "HSE06-D3(BJ)": 2.53, "rev-vdW-DF2": 2.22, "RPBE": 0.49, "ωB97M-V": 2.7}, {"member": "I", "note": "[Pb with 2 I] → [vacancy] + PbI₂. With 2 I, 1 of the surface's own F has gone to a new site, and that state's energy includes this, on which the methods can differ much. With a first anionic ligand this site rebuilds locally, which in three cases gained only 0.1 to 0.2 eV in r²SCAN+rVV10. The other methods probably differ mostly over that, and not over the exchange. The vacancy rebuilds likewise. The whole face can rebuild to a lower form. Its own record lists a doubt.", "r²SCAN+rVV10": 2.73, "HSE06-D3(BJ)": 3.06, "rev-vdW-DF2": 2.63, "RPBE": 1.45, "ωB97M-V": 2.79}, {"member": "Me₂amd", "note": "[Pb with 2 Me₂amd] → [vacancy] + Pb(Me₂amd)₂. With 2 Me₂amd, 1 of the surface's own F has gone to a new site, and that state's energy includes this, on which the methods can differ much. With a first anionic ligand this site rebuilds locally, which in three cases gained only 0.1 to 0.2 eV in r²SCAN+rVV10. The other methods probably differ mostly over that, and not over the exchange. The vacancy rebuilds likewise. The whole face can rebuild to a lower form. Its own record lists a doubt.", "r²SCAN+rVV10": 1.86, "HSE06-D3(BJ)": 2.13, "rev-vdW-DF2": 1.9, "RPBE": -0.07, "ωB97M-V": 1.95}, {"member": "NMe₂", "note": "[Pb with 2 NMe₂] → [vacancy] + Pb(NMe₂)₂. With 2 NMe₂, 2 of the surface's own F have gone to new sites, and that state's energy includes this, on which the methods can differ much. With a first anionic ligand this site rebuilds locally, which in three cases gained only 0.1 to 0.2 eV in r²SCAN+rVV10. The other methods probably differ mostly over that, and not over the exchange. The vacancy rebuilds likewise. The whole face can rebuild to a lower form. Its own record lists a doubt.", "r²SCAN+rVV10": 1.84, "HSE06-D3(BJ)": 2.11, "rev-vdW-DF2": 1.81, "RPBE": 0.5, "ωB97M-V": 1.82}, {"member": "OCH₃", "note": "[Pb with 2 OCH₃] → [vacancy] + Pb(OCH₃)₂. With 2 OCH₃, 1 of the surface's own F has gone to a new site, and that state's energy includes this, on which the methods can differ much. With a first anionic ligand this site rebuilds locally, which in three cases gained only 0.1 to 0.2 eV in r²SCAN+rVV10. The other methods probably differ mostly over that, and not over the exchange. The vacancy rebuilds likewise. The whole face can rebuild to a lower form. Its own record lists a doubt.", "r²SCAN+rVV10": 2.66, "HSE06-D3(BJ)": 2.75, "rev-vdW-DF2": 2.55, "RPBE": 1.33, "ωB97M-V": 2.71}, {"member": "acac", "note": "[Pb with 2 acac] → [vacancy] + Pb(acac)₂. With 2 acac, 1 of the surface's own F has gone to a new site, and that state's energy includes this, on which the methods can differ much. With a first anionic ligand this site rebuilds locally, which in three cases gained only 0.1 to 0.2 eV in r²SCAN+rVV10. The other methods probably differ mostly over that, and not over the exchange. The vacancy rebuilds likewise. The whole face can rebuild to a lower form. Its own record lists a doubt.", "r²SCAN+rVV10": 2.63, "HSE06-D3(BJ)": 2.91, "rev-vdW-DF2": 2.65, "ωB97M-V": 2.76}, {"member": "hfac", "note": "One of its states wasn't found as a sound minimum, though it may have one."}]}, {"quantity": "the energy of the whole removal from this site, in eV", "methods_and_checks": ["A model of a step in thermal atomic layer etching. Materials and reagents are varied systematically, so this pair needn't be a known or workable etch. Each value is the energy of its equation's right side less the left, so a large positive one is a very unfavourable step. What isn't in square brackets is a gas. Each gas is the one written molecule, though some would condense or form dimers, as those of Al and Ga do strongly. Plane-wave PAW DFT, with no zero-point terms. Learned potentials proposed the structures, r²SCAN+rVV10 converged them, and any other method is a single point on those. RPBE has no dispersion term, so can put a state that dispersion binds, as it does a large adsorbed molecule, far too high. This sort missed our check against the temperatures at which chlorosilanes and TiCl₄ begin to etch fluoride powders, which tests only an order. Over 17 cases, the energy of an atom's whole removal from one flat face in r²SCAN+rVV10 put 28 of 38 like pairs (74%) in the measured order, where the mark was 75% and chance gives 50%. Those cases rest on seven slabs, and no other ligand or sort of surface was tested. With two or more ligands on the atom, one search alone can miss a far lower form. "], "members": [{"member": "Br", "note": "[surface] + 2 HBr → [vacancy] + PbBr₂ + 2 HF. With a first anionic ligand this site rebuilds locally, which in three cases gained only 0.1 to 0.2 eV in r²SCAN+rVV10. The other methods probably differ mostly over that, and not over the exchange. The vacancy rebuilds likewise. The whole face can rebuild to a lower form. Its own record lists a doubt.", "r²SCAN+rVV10": 1.62, "HSE06-D3(BJ)": 1.76, "rev-vdW-DF2": 2.17, "RPBE": 1.8, "ωB97M-V": 1.69}, {"member": "CH₃", "note": "[surface] + 2 CH₄ → [vacancy] + Pb(CH₃)₂ + 2 HF. With a first anionic ligand this site rebuilds locally, which in three cases gained only 0.1 to 0.2 eV in r²SCAN+rVV10. The other methods probably differ mostly over that, and not over the exchange. The vacancy rebuilds likewise. The whole face can rebuild to a lower form. Its own record lists a doubt.", "r²SCAN+rVV10": 5.95, "HSE06-D3(BJ)": 6.0, "rev-vdW-DF2": 6.38, "RPBE": 6.02, "ωB97M-V": 5.81}, {"member": "Cl", "note": "[surface] + 2 HCl → [vacancy] + PbCl₂ + 2 HF. With a first anionic ligand this site rebuilds locally, which in three cases gained only 0.1 to 0.2 eV in r²SCAN+rVV10. The other methods probably differ mostly over that, and not over the exchange. The vacancy rebuilds likewise. The whole face can rebuild to a lower form. Its own record lists a doubt.", "r²SCAN+rVV10": 2.02, "HSE06-D3(BJ)": 2.19, "rev-vdW-DF2": 2.54, "RPBE": 2.18, "ωB97M-V": 2.05}, {"member": "C₂H₅", "note": "[surface] + 2 C₂H₆ → [vacancy] + Pb(C₂H₅)₂ + 2 HF. With a first anionic ligand this site rebuilds locally, which in three cases gained only 0.1 to 0.2 eV in r²SCAN+rVV10. The other methods probably differ mostly over that, and not over the exchange. The vacancy rebuilds likewise. The whole face can rebuild to a lower form. Its own record lists a doubt.", "r²SCAN+rVV10": 6.05, "HSE06-D3(BJ)": 6.1, "rev-vdW-DF2": 6.46, "RPBE": 6.23, "ωB97M-V": 5.93}, {"member": "H", "note": "[surface] + 2 H₂ → [vacancy] + PbH₂ + 2 HF. With a first anionic ligand this site rebuilds locally, which in three cases gained only 0.1 to 0.2 eV in r²SCAN+rVV10. The other methods probably differ mostly over that, and not over the exchange. The vacancy rebuilds likewise. The whole face can rebuild to a lower form. Its own record lists a doubt.", "r²SCAN+rVV10": 5.03, "HSE06-D3(BJ)": 4.98, "rev-vdW-DF2": 5.53, "RPBE": 5.03, "ωB97M-V": 4.8}, {"member": "HCOO", "note": "[surface] + 2 HCOOH → [vacancy] + Pb(HCOO)₂ + 2 HF. With a first anionic ligand this site rebuilds locally, which in three cases gained only 0.1 to 0.2 eV in r²SCAN+rVV10. The other methods probably differ mostly over that, and not over the exchange. The vacancy rebuilds likewise. The whole face can rebuild to a lower form. Its own record lists a doubt.", "r²SCAN+rVV10": 2.37, "HSE06-D3(BJ)": 2.78, "rev-vdW-DF2": 2.94, "RPBE": 2.82, "ωB97M-V": 2.49}, {"member": "I", "note": "[surface] + 2 HI → [vacancy] + PbI₂ + 2 HF. With a first anionic ligand this site rebuilds locally, which in three cases gained only 0.1 to 0.2 eV in r²SCAN+rVV10. The other methods probably differ mostly over that, and not over the exchange. The vacancy rebuilds likewise. The whole face can rebuild to a lower form. Its own record lists a doubt.", "r²SCAN+rVV10": 1.44, "HSE06-D3(BJ)": 1.52, "rev-vdW-DF2": 2.01, "RPBE": 1.64, "ωB97M-V": 1.54}, {"member": "Me₂amd", "note": "[surface] + 2 H(Me₂amd) → [vacancy] + Pb(Me₂amd)₂ + 2 HF. With a first anionic ligand this site rebuilds locally, which in three cases gained only 0.1 to 0.2 eV in r²SCAN+rVV10. The other methods probably differ mostly over that, and not over the exchange. The vacancy rebuilds likewise. The whole face can rebuild to a lower form. Its own record lists a doubt.", "r²SCAN+rVV10": 3.32, "HSE06-D3(BJ)": 3.58, "rev-vdW-DF2": 3.83, "RPBE": 3.91, "ωB97M-V": 3.41}, {"member": "NMe₂", "note": "[surface] + 2 HNMe₂ → [vacancy] + Pb(NMe₂)₂ + 2 HF. With a first anionic ligand this site rebuilds locally, which in three cases gained only 0.1 to 0.2 eV in r²SCAN+rVV10. The other methods probably differ mostly over that, and not over the exchange. The vacancy rebuilds likewise. The whole face can rebuild to a lower form. Its own record lists a doubt.", "r²SCAN+rVV10": 4.58, "HSE06-D3(BJ)": 4.83, "rev-vdW-DF2": 4.96, "RPBE": 4.91, "ωB97M-V": 4.69}, {"member": "OCH₃", "note": "[surface] + 2 CH₃OH → [vacancy] + Pb(OCH₃)₂ + 2 HF. With a first anionic ligand this site rebuilds locally, which in three cases gained only 0.1 to 0.2 eV in r²SCAN+rVV10. The other methods probably differ mostly over that, and not over the exchange. The vacancy rebuilds likewise. The whole face can rebuild to a lower form. Its own record lists a doubt.", "r²SCAN+rVV10": 3.84, "HSE06-D3(BJ)": 4.17, "rev-vdW-DF2": 4.24, "RPBE": 4.04, "ωB97M-V": 3.94}, {"member": "acac", "note": "[surface] + 2 Hacac → [vacancy] + Pb(acac)₂ + 2 HF. With a first anionic ligand this site rebuilds locally, which in three cases gained only 0.1 to 0.2 eV in r²SCAN+rVV10. The other methods probably differ mostly over that, and not over the exchange. The vacancy rebuilds likewise. The whole face can rebuild to a lower form. Its own record lists a doubt.", "r²SCAN+rVV10": 2.5, "HSE06-D3(BJ)": 2.86, "rev-vdW-DF2": 3.13, "RPBE": 3.23, "ωB97M-V": 2.44}, {"member": "hfac", "note": "[surface] + 2 Hhfac → [vacancy] + Pb(hfac)₂ + 2 HF. With a first anionic ligand this site rebuilds locally, which in three cases gained only 0.1 to 0.2 eV in r²SCAN+rVV10. The other methods probably differ mostly over that, and not over the exchange. The vacancy rebuilds likewise. The whole face can rebuild to a lower form. Its own record lists a doubt.", "r²SCAN+rVV10": 2.01, "HSE06-D3(BJ)": 2.45, "rev-vdW-DF2": 2.68, "RPBE": 2.87, "ωB97M-V": 2.01}], "agreement": {"margin": 0.03, "all methods but RPBE": {"on_each_member's_sign": {"agree": 12, "disagree": 0}, "on_each_pair's_order": {"agree": 64, "disagree": 2}}, "all methods": {"on_each_member's_sign": {"agree": 12, "disagree": 0}, "on_each_pair's_order": {"agree": 63, "disagree": 3}}, "HSE06-D3(BJ) against r²SCAN+rVV10": {"on_each_member's_sign": {"agree": 12, "disagree": 0}, "on_each_pair's_order": {"agree": 65, "disagree": 0, "too_close_to_tell": 1}, "mean_difference": 0.208, "mean_absolute_difference_as_percent_of_the_mean_size": 6.4, "mean_absolute_difference_in_changes_between_members_as_percent_of_their_mean_size": 9.7}, "rev-vdW-DF2 against r²SCAN+rVV10": {"on_each_member's_sign": {"agree": 12, "disagree": 0}, "on_each_pair's_order": {"agree": 65, "disagree": 0, "too_close_to_tell": 1}, "mean_difference": 0.512, "mean_absolute_difference_as_percent_of_the_mean_size": 15.1, "mean_absolute_difference_in_changes_between_members_as_percent_of_their_mean_size": 5.6}, "ωB97M-V against r²SCAN+rVV10": {"on_each_member's_sign": {"agree": 12, "disagree": 0}, "on_each_pair's_order": {"agree": 64, "disagree": 1, "too_close_to_tell": 1}, "mean_difference": 0.00583, "mean_absolute_difference_as_percent_of_the_mean_size": 2.9, "mean_absolute_difference_in_changes_between_members_as_percent_of_their_mean_size": 6.8}, "RPBE against r²SCAN+rVV10": {"on_each_member's_sign": {"agree": 12, "disagree": 0}, "on_each_pair's_order": {"agree": 64, "disagree": 1, "too_close_to_tell": 1}, "mean_difference": 0.329, "mean_absolute_difference_as_percent_of_the_mean_size": 9.7, "mean_absolute_difference_in_changes_between_members_as_percent_of_their_mean_size": 15.7}}}, {"quantity": "the energy of the whole removal from the bulk crystal, in eV", "methods_and_checks": ["A model of a step in thermal atomic layer etching. Materials and reagents are varied systematically, so this pair needn't be a known or workable etch. Each value is the energy of its equation's right side less the left, so a large positive one is a very unfavourable step. What isn't in square brackets is a gas. Each gas is the one written molecule, though some would condense or form dimers, as those of Al and Ga do strongly. Plane-wave PAW DFT, with no zero-point terms. Learned potentials proposed the structures, r²SCAN+rVV10 converged them, and any other method is a single point on those. RPBE has no dispersion term, so can put a state that dispersion binds, as it does a large adsorbed molecule, far too high. This sort missed our check against the temperatures at which chlorosilanes and TiCl₄ begin to etch fluoride powders, which tests only an order. Over 17 cases, the energy of an atom's whole removal from one flat face in r²SCAN+rVV10 put 28 of 38 like pairs (74%) in the measured order, where the mark was 75% and chance gives 50%. Those cases rest on seven slabs, and no other ligand or sort of surface was tested. With two or more ligands on the atom, one search alone can miss a far lower form. "], "members": [{"member": "Br", "note": "[Pb's share of the crystal] + 2 HBr → PbBr₂ + 2 HF. Its own record lists a doubt.", "r²SCAN+rVV10": 1.35, "HSE06-D3(BJ)": 1.01, "rev-vdW-DF2": 1.14, "RPBE": 0.27, "ωB97M-V": 1.31}, {"member": "CH₃", "note": "[Pb's share of the crystal] + 2 CH₄ → Pb(CH₃)₂ + 2 HF. Its own record lists a doubt.", "r²SCAN+rVV10": 5.69, "HSE06-D3(BJ)": 5.25, "rev-vdW-DF2": 5.35, "RPBE": 4.49, "ωB97M-V": 5.44}, {"member": "Cl", "note": "[Pb's share of the crystal] + 2 HCl → PbCl₂ + 2 HF. Its own record lists a doubt.", "r²SCAN+rVV10": 1.75, "HSE06-D3(BJ)": 1.45, "rev-vdW-DF2": 1.51, "RPBE": 0.65, "ωB97M-V": 1.68}, {"member": "C₂H₅", "note": "[Pb's share of the crystal] + 2 C₂H₆ → Pb(C₂H₅)₂ + 2 HF. Its own record lists a doubt.", "r²SCAN+rVV10": 5.78, "HSE06-D3(BJ)": 5.36, "rev-vdW-DF2": 5.43, "RPBE": 4.7, "ωB97M-V": 5.56}, {"member": "H", "note": "[Pb's share of the crystal] + 2 H₂ → PbH₂ + 2 HF. Its own record lists a doubt.", "r²SCAN+rVV10": 4.76, "HSE06-D3(BJ)": 4.23, "rev-vdW-DF2": 4.51, "RPBE": 3.49, "ωB97M-V": 4.43}, {"member": "HCOO", "note": "[Pb's share of the crystal] + 2 HCOOH → Pb(HCOO)₂ + 2 HF. Its own record lists a doubt.", "r²SCAN+rVV10": 2.1, "HSE06-D3(BJ)": 2.04, "rev-vdW-DF2": 1.92, "RPBE": 1.28, "ωB97M-V": 2.11}, {"member": "I", "note": "[Pb's share of the crystal] + 2 HI → PbI₂ + 2 HF. Its own record lists a doubt.", "r²SCAN+rVV10": 1.17, "rev-vdW-DF2": 0.98, "RPBE": 0.11, "ωB97M-V": 1.17}, {"member": "Me₂amd", "note": "[Pb's share of the crystal] + 2 H(Me₂amd) → Pb(Me₂amd)₂ + 2 HF. Its own record lists a doubt.", "r²SCAN+rVV10": 3.05, "HSE06-D3(BJ)": 2.84, "rev-vdW-DF2": 2.81, "RPBE": 2.38, "ωB97M-V": 3.04}, {"member": "NMe₂", "note": "[Pb's share of the crystal] + 2 HNMe₂ → Pb(NMe₂)₂ + 2 HF. Its own record lists a doubt.", "r²SCAN+rVV10": 4.31, "HSE06-D3(BJ)": 4.09, "rev-vdW-DF2": 3.94, "RPBE": 3.38, "ωB97M-V": 4.32}, {"member": "OCH₃", "note": "[Pb's share of the crystal] + 2 CH₃OH → Pb(OCH₃)₂ + 2 HF. Its own record lists a doubt.", "r²SCAN+rVV10": 3.57, "HSE06-D3(BJ)": 3.43, "rev-vdW-DF2": 3.22, "RPBE": 2.51, "ωB97M-V": 3.56}, {"member": "acac", "note": "[Pb's share of the crystal] + 2 Hacac → Pb(acac)₂ + 2 HF. Its own record lists a doubt.", "r²SCAN+rVV10": 2.23, "HSE06-D3(BJ)": 2.12, "rev-vdW-DF2": 2.11, "RPBE": 1.69, "ωB97M-V": 2.07}, {"member": "hfac", "note": "[Pb's share of the crystal] + 2 Hhfac → Pb(hfac)₂ + 2 HF. Its own record lists a doubt.", "r²SCAN+rVV10": 1.75, "HSE06-D3(BJ)": 1.71, "rev-vdW-DF2": 1.66, "RPBE": 1.34, "ωB97M-V": 1.64}]}]}